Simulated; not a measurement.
{"series": "Ions by the loss of X from AlMeX, in the gas", "what_changes": "the ligand X", "about": "These values are gathered from the members' own records, and the series may have further members that aren't given here. A pair of members is compared in the methods that have both. The methods disagree on it if two put it in opposite orders, each by more than any stated margin, and it's otherwise too close to tell if one is within that margin. Signs are counted likewise. A percentage is null where the mean size is within the margin. Agreement between methods doesn't show that they're right.", "quantities": [{"quantity": "the threshold at 0 K of dissociative attachment, with the electron on what is lost, in eV", "methods_and_checks": ["A threshold is the least energy that an electron has to bring for the parts at rest, with no barrier or resonance calculated, and a negative one means that the step gives out energy. Single points in PySCF, in a triple-zeta basis with diffuse functions (quadruple zeta for CCSD(T)), on ωB97X-D3(BJ) structures, with a shared spin–orbit shift and, unless the value is vertical, zero-point energy. A member may never have been made. Each ion has the lowest form that any start reached. Other isomers weren't searched for, and may lie lower. Thresholds of attachment aren't checked against measurements."], "members": [{"member": "e⁻ + Al(MeCp)Me → AlMe + MeCp⁻ (X = MeCp, methylcyclopentadienyl)", "ωB97M-V": 0.24, "PBE0-D3(BJ)": 0.52, "r²SCAN-D4": 0.64, "B2GP-PLYP-D3(BJ)": 0.3, "CCSD(T)": 0.25}, {"member": "e⁻ + Al(EtCp)Me → AlMe + EtCp⁻ (X = EtCp, ethylcyclopentadienyl)", "ωB97M-V": 0.19, "PBE0-D3(BJ)": 0.47, "r²SCAN-D4": 0.58, "B2GP-PLYP-D3(BJ)": 0.25, "CCSD(T)": 0.2}, {"member": "e⁻ + Al(C5Me5)Me → AlMe + C5Me5⁻ (X = C5Me5, pentamethylcyclopentadienyl)", "ωB97M-V": 0.52, "PBE0-D3(BJ)": 0.78, "r²SCAN-D4": 0.87, "B2GP-PLYP-D3(BJ)": 0.61}, {"member": "e⁻ + AlHMe → AlMe + H⁻ (X = H)", "ωB97M-V": 1.07, "PBE0-D3(BJ)": 1.42, "r²SCAN-D4": 1.52, "B2GP-PLYP-D3(BJ)": 1.43, "CCSD(T)": 1.21}, {"member": "e⁻ + AlMe2 → AlMe + CH3⁻ (X = Me)", "ωB97M-V": 1.72, "PBE0-D3(BJ)": 2.05, "r²SCAN-D4": 2.13, "B2GP-PLYP-D3(BJ)": 1.9, "CCSD(T)": 1.76}, {"member": "e⁻ + AlMeEt → AlMe + C2H5⁻ (X = Et)", "ωB97M-V": 1.76, "PBE0-D3(BJ)": 2.1, "r²SCAN-D4": 2.17, "B2GP-PLYP-D3(BJ)": 1.97, "CCSD(T)": 1.81}, {"member": "e⁻ + AlMe(nPr) → AlMe + nPr⁻ (X = nPr, propyl)", "ωB97M-V": 1.61, "PBE0-D3(BJ)": 1.92, "r²SCAN-D4": 1.96, "B2GP-PLYP-D3(BJ)": 1.78, "CCSD(T)": 1.64}, {"member": "e⁻ + AlMe(iPr) → AlMe + iPr⁻ (X = iPr, isopropyl)", "ωB97M-V": 1.58, "PBE0-D3(BJ)": 1.88, "r²SCAN-D4": 1.91, "B2GP-PLYP-D3(BJ)": 1.76, "CCSD(T)": 1.63}, {"member": "e⁻ + AlMe(nBu) → AlMe + nBu⁻ (X = nBu, butyl)", "ωB97M-V": 1.59, "PBE0-D3(BJ)": 1.94, "r²SCAN-D4": 1.98, "B2GP-PLYP-D3(BJ)": 1.77, "CCSD(T)": 1.62}, {"member": "e⁻ + AlMe(iBu) → AlMe + iBu⁻ (X = iBu, isobutyl)", "ωB97M-V": 1.52, "PBE0-D3(BJ)": 1.87, "r²SCAN-D4": 1.9, "B2GP-PLYP-D3(BJ)": 1.72, "CCSD(T)": 1.56}, {"member": "e⁻ + AlMe(tBu) → AlMe + tBu⁻ (X = tBu, tert-butyl)", "ωB97M-V": 1.34, "PBE0-D3(BJ)": 1.59, "r²SCAN-D4": 1.6, "B2GP-PLYP-D3(BJ)": 1.48, "CCSD(T)": 1.34}, {"member": "e⁻ + AlMe(CF3) → AlMe + CF3⁻ (X = CF3, trifluoromethyl)", "ωB97M-V": -0.03, "PBE0-D3(BJ)": 0.37, "r²SCAN-D4": 0.46, "B2GP-PLYP-D3(BJ)": 0.19, "CCSD(T)": 0.06}, {"member": "e⁻ + AlMe(vinyl) → AlMe + C2H3⁻ (X = vinyl, vinyl)", "ωB97M-V": 1.42, "PBE0-D3(BJ)": 1.79, "r²SCAN-D4": 1.88, "B2GP-PLYP-D3(BJ)": 1.68, "CCSD(T)": 1.53}, {"member": "e⁻ + AlMePh → AlMe + Ph⁻ (X = Ph)", "ωB97M-V": 1.08, "PBE0-D3(BJ)": 1.48, "r²SCAN-D4": 1.56, "B2GP-PLYP-D3(BJ)": 1.36, "CCSD(T)": 1.2}, {"member": "e⁻ + AlMe(SiH3) → AlMe + SiH3⁻ (X = SiH3, silyl)", "ωB97M-V": -0.13, "PBE0-D3(BJ)": 0.28, "r²SCAN-D4": 0.36, "B2GP-PLYP-D3(BJ)": 0.22, "CCSD(T)": 0.02}, {"member": "e⁻ + AlMe(SiMe3) → AlMe + SiMe3⁻ (X = SiMe3, trimethylsilyl)", "ωB97M-V": 0.37, "PBE0-D3(BJ)": 0.82, "r²SCAN-D4": 0.87, "B2GP-PLYP-D3(BJ)": 0.66, "CCSD(T)": 0.47}, {"member": "e⁻ + AlMeCl → AlMe + Cl⁻ (X = Cl)", "ωB97M-V": -0.08, "PBE0-D3(BJ)": 0.21, "r²SCAN-D4": 0.37, "B2GP-PLYP-D3(BJ)": 0.11, "CCSD(T)": 0.02}, {"member": "e⁻ + AlMeBr → AlMe + Br⁻ (X = Br)", "ωB97M-V": -0.48, "PBE0-D3(BJ)": -0.17, "r²SCAN-D4": -0.03, "B2GP-PLYP-D3(BJ)": -0.27, "CCSD(T)": -0.4}, {"member": "e⁻ + AlMeI → AlMe + I⁻ (X = I)", "ωB97M-V": -0.95, "PBE0-D3(BJ)": -0.61, "r²SCAN-D4": -0.5, "B2GP-PLYP-D3(BJ)": -0.69, "CCSD(T)": -0.88}, {"member": "e⁻ + AlMe(NCO) → AlMe + NCO⁻ (X = NCO, isocyanato)", "ωB97M-V": 0.13, "PBE0-D3(BJ)": 0.46, "r²SCAN-D4": 0.65, "B2GP-PLYP-D3(BJ)": 0.32, "CCSD(T)": 0.15}, {"member": "e⁻ + AlMe(NH2) → AlMe + NH2⁻ (X = NH2, amido)", "ωB97M-V": 2.17, "PBE0-D3(BJ)": 2.49, "r²SCAN-D4": 2.61, "B2GP-PLYP-D3(BJ)": 2.36, "CCSD(T)": 2.22}, {"member": "e⁻ + AlMe(NHMe) → AlMe + NHMe⁻ (X = NHMe, methylamido)", "ωB97M-V": 2.12, "PBE0-D3(BJ)": 2.42, "r²SCAN-D4": 2.53, "B2GP-PLYP-D3(BJ)": 2.34, "CCSD(T)": 2.22}, {"member": "e⁻ + AlMe(NHtBu) → AlMe + NHtBu⁻ (X = NHtBu, tert-butylamido)", "ωB97M-V": 1.82, "PBE0-D3(BJ)": 2.14, "r²SCAN-D4": 2.22, "B2GP-PLYP-D3(BJ)": 2.03, "CCSD(T)": 1.89}, {"member": "e⁻ + AlMe(NMe2) → AlMe + NMe2⁻ (X = NMe2, dimethylamido)", "ωB97M-V": 1.75, "PBE0-D3(BJ)": 2.01, "r²SCAN-D4": 2.1, "B2GP-PLYP-D3(BJ)": 1.97, "CCSD(T)": 1.89}, {"member": "e⁻ + AlMe(NEtMe) → AlMe + NEtMe⁻ (X = NEtMe, ethylmethylamido)", "ωB97M-V": 1.61, "PBE0-D3(BJ)": 1.88, "r²SCAN-D4": 1.96, "B2GP-PLYP-D3(BJ)": 1.84, "CCSD(T)": 1.75}, {"member": "e⁻ + AlMe(NEt2) → AlMe + NEt2⁻ (X = NEt2, diethylamido)", "ωB97M-V": 1.5, "PBE0-D3(BJ)": 1.77, "r²SCAN-D4": 1.84, "B2GP-PLYP-D3(BJ)": 1.73, "CCSD(T)": 1.63}, {"member": "e⁻ + AlMe(NiPr2) → AlMe + NiPr2⁻ (X = NiPr2, diisopropylamido)", "ωB97M-V": 1.41, "PBE0-D3(BJ)": 1.71, "r²SCAN-D4": 1.76, "B2GP-PLYP-D3(BJ)": 1.63, "CCSD(T)": 1.5}, {"member": "e⁻ + AlMe(OH) → AlMe + OH⁻ (X = OH, hydroxo)", "ωB97M-V": 2.12, "PBE0-D3(BJ)": 2.39, "r²SCAN-D4": 2.57, "B2GP-PLYP-D3(BJ)": 2.26, "CCSD(T)": 2.17}, {"member": "e⁻ + AlMe(OMe) → AlMe + OCH3⁻ (X = OMe, methoxo)", "ωB97M-V": 1.73, "PBE0-D3(BJ)": 1.94, "r²SCAN-D4": 2.09, "B2GP-PLYP-D3(BJ)": 1.93, "CCSD(T)": 1.84}, {"member": "e⁻ + AlMe(OEt) → AlMe + OEt⁻ (X = OEt, ethoxo)", "ωB97M-V": 1.61, "PBE0-D3(BJ)": 1.83, "r²SCAN-D4": 1.96, "B2GP-PLYP-D3(BJ)": 1.81, "CCSD(T)": 1.71}, {"member": "e⁻ + AlMe(OiPr) → AlMe + OiPr⁻ (X = OiPr, isopropoxo)", "ωB97M-V": 1.54, "PBE0-D3(BJ)": 1.77, "r²SCAN-D4": 1.89, "B2GP-PLYP-D3(BJ)": 1.74, "CCSD(T)": 1.63}, {"member": "e⁻ + AlMe(OtBu) → AlMe + OtBu⁻ (X = OtBu, tert-butoxo)", "ωB97M-V": 1.51, "PBE0-D3(BJ)": 1.76, "r²SCAN-D4": 1.87, "B2GP-PLYP-D3(BJ)": 1.71, "CCSD(T)": 1.58}, {"member": "e⁻ + AlMe(OSiH3) → AlMe + SiH3O⁻ (X = OSiH3, siloxo)", "ωB97M-V": 0.93, "PBE0-D3(BJ)": 1.17, "r²SCAN-D4": 1.31, "B2GP-PLYP-D3(BJ)": 1.17, "CCSD(T)": 1.03}, {"member": "e⁻ + AlMe(OSiMe3) → AlMe + OSiMe3⁻ (X = OSiMe3, trimethylsiloxo)", "ωB97M-V": 1.17, "PBE0-D3(BJ)": 1.46, "r²SCAN-D4": 1.58, "B2GP-PLYP-D3(BJ)": 1.38, "CCSD(T)": 1.22}, {"member": "e⁻ + AlMe(SH) → AlMe + SH⁻ (X = SH, sulfanyl)", "ωB97M-V": 0.17, "PBE0-D3(BJ)": 0.52, "r²SCAN-D4": 0.64, "B2GP-PLYP-D3(BJ)": 0.4, "CCSD(T)": 0.26}, {"member": "e⁻ + AlMe(SMe) → AlMe + SMe⁻ (X = SMe, methanethiolato)", "ωB97M-V": 0.38, "PBE0-D3(BJ)": 0.75, "r²SCAN-D4": 0.87, "B2GP-PLYP-D3(BJ)": 0.62, "CCSD(T)": 0.48}, {"member": "e⁻ + AlMe(O2CH) → AlMe + O2CH⁻ (X = O2CH, formato)", "ωB97M-V": 0.59, "PBE0-D3(BJ)": 0.84, "r²SCAN-D4": 1.04, "B2GP-PLYP-D3(BJ)": 0.75, "CCSD(T)": 0.72}, {"member": "e⁻ + AlMe(OAc) → AlMe + OAc⁻ (X = OAc, acetato)", "ωB97M-V": 0.87, "PBE0-D3(BJ)": 1.13, "r²SCAN-D4": 1.33, "B2GP-PLYP-D3(BJ)": 1.03, "CCSD(T)": 0.98}, {"member": "e⁻ + AlMe(acac) → AlMe + acac⁻ (X = acac, acetylacetonato)", "ωB97M-V": 1.14, "PBE0-D3(BJ)": 1.42, "r²SCAN-D4": 1.6, "B2GP-PLYP-D3(BJ)": 1.36, "CCSD(T)": 1.26}, {"member": "e⁻ + AlMe(hfac) → AlMe + hfac⁻ (X = hfac, hexafluoroacetylacetonato)", "ωB97M-V": 1.22, "PBE0-D3(BJ)": 1.32, "r²SCAN-D4": 1.47, "B2GP-PLYP-D3(BJ)": 1.24}, {"member": "e⁻ + AlMe(Me-amd) → AlMe + Me-amd⁻ (X = Me-amd, N,N'-dimethylacetamidinato)", "ωB97M-V": 1.51, "PBE0-D3(BJ)": 1.86, "r²SCAN-D4": 1.96, "B2GP-PLYP-D3(BJ)": 1.73, "CCSD(T)": 1.62}, {"member": "e⁻ + AlMe(dmae) → AlMe + dmae⁻ (X = dmae, 2-dimethylaminoethoxo)", "ωB97M-V": 2.14, "PBE0-D3(BJ)": 2.39, "r²SCAN-D4": 2.51, "B2GP-PLYP-D3(BJ)": 2.38, "CCSD(T)": 2.32}], "agreement": {"margin": 0.05, "all methods": {"on_each_member's_sign": {"agree": 38, "disagree": 2, "too_close_to_tell": 2}, "on_each_pair's_order": {"agree": 766, "disagree": 17, "too_close_to_tell": 78}}, "PBE0-D3(BJ) against ωB97M-V": {"on_each_member's_sign": {"agree": 39, "disagree": 2, "too_close_to_tell": 1}, "on_each_pair's_order": {"agree": 789, "disagree": 4, "too_close_to_tell": 68}, "mean_difference": 0.301, "mean_absolute_difference_as_percent_of_the_mean_size": 25.9, "mean_absolute_difference_in_changes_between_members_as_percent_of_their_mean_size": 8.0}, "r²SCAN-D4 against ωB97M-V": {"on_each_member's_sign": {"agree": 38, "disagree": 2, "too_close_to_tell": 2}, "on_each_pair's_order": {"agree": 790, "disagree": 3, "too_close_to_tell": 68}, "mean_difference": 0.407, "mean_absolute_difference_as_percent_of_the_mean_size": 35.0, "mean_absolute_difference_in_changes_between_members_as_percent_of_their_mean_size": 8.1}, "B2GP-PLYP-D3(BJ) against ωB97M-V": {"on_each_member's_sign": {"agree": 39, "disagree": 2, "too_close_to_tell": 1}, "on_each_pair's_order": {"agree": 788, "disagree": 6, "too_close_to_tell": 67}, "mean_difference": 0.202, "mean_absolute_difference_as_percent_of_the_mean_size": 17.4, "mean_absolute_difference_in_changes_between_members_as_percent_of_their_mean_size": 7.9}, "CCSD(T) against ωB97M-V": {"on_each_member's_sign": {"agree": 37, "disagree": 0, "too_close_to_tell": 3}, "on_each_pair's_order": {"agree": 715, "disagree": 0, "too_close_to_tell": 65}, "mean_difference": 0.0842, "mean_absolute_difference_as_percent_of_the_mean_size": 7.2, "mean_absolute_difference_in_changes_between_members_as_percent_of_their_mean_size": 5.6}}}, {"quantity": "the threshold at 0 K of dissociative ionisation, in eV", "methods_and_checks": ["A threshold is the least energy that an electron has to bring for the parts at rest, with no barrier or resonance calculated, and a negative one means that the step gives out energy. Single points in PySCF, in a triple-zeta basis with diffuse functions (quadruple zeta for CCSD(T)), on ωB97X-D3(BJ) structures, with a shared spin–orbit shift and, unless the value is vertical, zero-point energy. A member may never have been made. Each ion has the lowest form that any start reached. Other isomers weren't searched for, and may lie lower. The check that follows covers only the members that are marked as within it. On 16 measured thresholds of dissociative ionisation (of halomethanes, three hydrides and three carbonyls), ωB97M-V is off by a mean of 0.25 eV (2.1%), which passes the limit of 3% that was set beforehand, as do its trends."], "members": [{"member": "e⁻ + Al(MeCp)Me → AlMe⁺ + MeCp + 2 e⁻ (X = MeCp, methylcyclopentadienyl)", "ωB97M-V": 9.58, "PBE0-D3(BJ)": 9.71, "r²SCAN-D4": 9.69, "B2GP-PLYP-D3(BJ)": 9.63, "CCSD(T)": 9.76}, {"member": "e⁻ + Al(EtCp)Me → AlMe⁺ + EtCp + 2 e⁻ (X = EtCp, ethylcyclopentadienyl)", "ωB97M-V": 9.59, "PBE0-D3(BJ)": 9.73, "r²SCAN-D4": 9.71, "B2GP-PLYP-D3(BJ)": 9.65, "CCSD(T)": 9.78}, {"member": "e⁻ + Al(C5Me5)Me → AlMe⁺ + C5Me5 + 2 e⁻ (X = C5Me5, pentamethylcyclopentadienyl)", "ωB97M-V": 9.52, "PBE0-D3(BJ)": 9.62, "r²SCAN-D4": 9.58, "B2GP-PLYP-D3(BJ)": 9.6}, {"member": "e⁻ + AlHMe → AlMe⁺ + H + 2 e⁻ (X = H)", "ωB97M-V": 9.57, "PBE0-D3(BJ)": 9.65, "r²SCAN-D4": 9.76, "B2GP-PLYP-D3(BJ)": 9.61, "CCSD(T)": 9.78}, {"member": "e⁻ + AlMe2 → AlMe⁺ + CH3 + 2 e⁻ (X = Me)", "ωB97M-V": 9.5, "PBE0-D3(BJ)": 9.62, "r²SCAN-D4": 9.56, "B2GP-PLYP-D3(BJ)": 9.53, "CCSD(T)": 9.66}, {"member": "e⁻ + AlMeEt → AlMe⁺ + C2H5 + 2 e⁻ (X = Et)", "ωB97M-V": 9.25, "PBE0-D3(BJ)": 9.36, "r²SCAN-D4": 9.28, "B2GP-PLYP-D3(BJ)": 9.3, "CCSD(T)": 9.44}, {"member": "e⁻ + AlMe(nPr) → AlMe⁺ + nPr + 2 e⁻ (X = nPr, propyl)", "ωB97M-V": 9.27, "PBE0-D3(BJ)": 9.38, "r²SCAN-D4": 9.31, "B2GP-PLYP-D3(BJ)": 9.31, "CCSD(T)": 9.47}, {"member": "e⁻ + AlMe(iPr) → AlMe⁺ + iPr + 2 e⁻ (X = iPr, isopropyl)", "ωB97M-V": 9.03, "PBE0-D3(BJ)": 9.12, "r²SCAN-D4": 9.04, "B2GP-PLYP-D3(BJ)": 9.09, "CCSD(T)": 9.25}, {"member": "e⁻ + AlMe(nBu) → AlMe⁺ + nBu + 2 e⁻ (X = nBu, butyl)", "ωB97M-V": 9.29, "PBE0-D3(BJ)": 9.42, "r²SCAN-D4": 9.35, "B2GP-PLYP-D3(BJ)": 9.34, "CCSD(T)": 9.49}, {"member": "e⁻ + AlMe(iBu) → AlMe⁺ + iBu + 2 e⁻ (X = iBu, isobutyl)", "ωB97M-V": 9.32, "PBE0-D3(BJ)": 9.45, "r²SCAN-D4": 9.37, "B2GP-PLYP-D3(BJ)": 9.38, "CCSD(T)": 9.52}, {"member": "e⁻ + AlMe(tBu) → AlMe⁺ + tBu + 2 e⁻ (X = tBu, tert-butyl)", "ωB97M-V": 8.93, "PBE0-D3(BJ)": 8.99, "r²SCAN-D4": 8.93, "B2GP-PLYP-D3(BJ)": 9.01, "CCSD(T)": 9.18}, {"member": "e⁻ + AlMe(CF3) → AlMe⁺ + CF3 + 2 e⁻ (X = CF3, trifluoromethyl)", "ωB97M-V": 9.54, "PBE0-D3(BJ)": 9.51, "r²SCAN-D4": 9.52, "B2GP-PLYP-D3(BJ)": 9.52, "CCSD(T)": 9.68}, {"member": "e⁻ + AlMe(vinyl) → AlMe⁺ + C2H3 + 2 e⁻ (X = vinyl, vinyl)", "ωB97M-V": 9.85, "PBE0-D3(BJ)": 9.96, "r²SCAN-D4": 9.9, "B2GP-PLYP-D3(BJ)": 9.96, "CCSD(T)": 10.05}, {"member": "e⁻ + AlMePh → AlMe⁺ + Ph + 2 e⁻ (X = Ph)", "ωB97M-V": 9.94, "PBE0-D3(BJ)": 10.04, "r²SCAN-D4": 9.97, "B2GP-PLYP-D3(BJ)": 10.09, "CCSD(T)": 10.17}, {"member": "e⁻ + AlMe(SiH3) → AlMe⁺ + SiH3 + 2 e⁻ (X = SiH3, silyl)", "ωB97M-V": 9.06, "PBE0-D3(BJ)": 9.24, "r²SCAN-D4": 9.18, "B2GP-PLYP-D3(BJ)": 9.14, "CCSD(T)": 9.25}, {"member": "e⁻ + AlMe(SiMe3) → AlMe⁺ + SiMe3 + 2 e⁻ (X = SiMe3, trimethylsilyl)", "ωB97M-V": 9.03, "PBE0-D3(BJ)": 9.18, "r²SCAN-D4": 9.11, "B2GP-PLYP-D3(BJ)": 9.1, "CCSD(T)": 9.23}, {"member": "e⁻ + AlMeCl → AlMe⁺ + Cl + 2 e⁻ (X = Cl)", "ωB97M-V": 11.24, "PBE0-D3(BJ)": 11.38, "r²SCAN-D4": 11.5, "B2GP-PLYP-D3(BJ)": 11.29, "CCSD(T)": 11.4}, {"member": "e⁻ + AlMeBr → AlMe⁺ + Br + 2 e⁻ (X = Br)", "ωB97M-V": 10.49, "PBE0-D3(BJ)": 10.74, "r²SCAN-D4": 10.85, "B2GP-PLYP-D3(BJ)": 10.64, "CCSD(T)": 10.71}, {"member": "e⁻ + AlMeI → AlMe⁺ + I + 2 e⁻ (X = I)", "ωB97M-V": 9.71, "PBE0-D3(BJ)": 10.0, "r²SCAN-D4": 10.06, "B2GP-PLYP-D3(BJ)": 9.89, "CCSD(T)": 9.91}, {"member": "e⁻ + AlMe(NCO) → AlMe⁺ + NCO + 2 e⁻ (X = NCO, isocyanato)", "ωB97M-V": 11.35, "PBE0-D3(BJ)": 11.52, "r²SCAN-D4": 11.55, "B2GP-PLYP-D3(BJ)": 11.59, "CCSD(T)": 11.58}, {"member": "e⁻ + AlMe(NH2) → AlMe⁺ + NH2 + 2 e⁻ (X = NH2, amido)", "ωB97M-V": 10.58, "PBE0-D3(BJ)": 10.67, "r²SCAN-D4": 10.7, "B2GP-PLYP-D3(BJ)": 10.68, "CCSD(T)": 10.8}, {"member": "e⁻ + AlMe(NHMe) → AlMe⁺ + NHMe + 2 e⁻ (X = NHMe, methylamido)", "ωB97M-V": 10.24, "PBE0-D3(BJ)": 10.33, "r²SCAN-D4": 10.34, "B2GP-PLYP-D3(BJ)": 10.38, "CCSD(T)": 10.5}, {"member": "e⁻ + AlMe(NHtBu) → AlMe⁺ + NHtBu + 2 e⁻ (X = NHtBu, tert-butylamido)", "ωB97M-V": 10.29, "PBE0-D3(BJ)": 10.39, "r²SCAN-D4": 10.4, "B2GP-PLYP-D3(BJ)": 10.43, "CCSD(T)": 10.55}, {"member": "e⁻ + AlMe(NMe2) → AlMe⁺ + NMe2 + 2 e⁻ (X = NMe2, dimethylamido)", "ωB97M-V": 9.95, "PBE0-D3(BJ)": 10.05, "r²SCAN-D4": 10.05, "B2GP-PLYP-D3(BJ)": 10.11, "CCSD(T)": 10.25}, {"member": "e⁻ + AlMe(NEtMe) → AlMe⁺ + NEtMe + 2 e⁻ (X = NEtMe, ethylmethylamido)", "ωB97M-V": 9.91, "PBE0-D3(BJ)": 10.02, "r²SCAN-D4": 10.02, "B2GP-PLYP-D3(BJ)": 10.08, "CCSD(T)": 10.22}, {"member": "e⁻ + AlMe(NEt2) → AlMe⁺ + NEt2 + 2 e⁻ (X = NEt2, diethylamido)", "ωB97M-V": 9.9, "PBE0-D3(BJ)": 10.0, "r²SCAN-D4": 9.99, "B2GP-PLYP-D3(BJ)": 10.07, "CCSD(T)": 10.21}, {"member": "e⁻ + AlMe(NiPr2) → AlMe⁺ + NiPr2 + 2 e⁻ (X = NiPr2, diisopropylamido)", "ωB97M-V": 9.88, "PBE0-D3(BJ)": 9.99, "r²SCAN-D4": 9.97, "B2GP-PLYP-D3(BJ)": 10.04, "CCSD(T)": 10.17}, {"member": "e⁻ + AlMe(OH) → AlMe⁺ + OH + 2 e⁻ (X = OH, hydroxo)", "ωB97M-V": 11.56, "PBE0-D3(BJ)": 11.62, "r²SCAN-D4": 11.74, "B2GP-PLYP-D3(BJ)": 11.68, "CCSD(T)": 11.8}, {"member": "e⁻ + AlMe(OMe) → AlMe⁺ + OCH3 + 2 e⁻ (X = OMe, methoxo)", "ωB97M-V": 10.92, "PBE0-D3(BJ)": 10.96, "r²SCAN-D4": 11.04, "B2GP-PLYP-D3(BJ)": 11.11, "CCSD(T)": 11.23}, {"member": "e⁻ + AlMe(OEt) → AlMe⁺ + OEt + 2 e⁻ (X = OEt, ethoxo)", "note": "OEt keeps 1 imaginary mode, of up to 64i cm⁻¹, which pushing the atoms that way didn't remove.", "ωB97M-V": 10.89, "PBE0-D3(BJ)": 10.93, "r²SCAN-D4": 11.01, "B2GP-PLYP-D3(BJ)": 11.09, "CCSD(T)": 11.22}, {"member": "e⁻ + AlMe(OiPr) → AlMe⁺ + OiPr + 2 e⁻ (X = OiPr, isopropoxo)", "ωB97M-V": 11.0, "PBE0-D3(BJ)": 11.04, "r²SCAN-D4": 11.12, "B2GP-PLYP-D3(BJ)": 11.19, "CCSD(T)": 11.31}, {"member": "e⁻ + AlMe(OtBu) → AlMe⁺ + OtBu + 2 e⁻ (X = OtBu, tert-butoxo)", "ωB97M-V": 11.02, "PBE0-D3(BJ)": 11.06, "r²SCAN-D4": 11.14, "B2GP-PLYP-D3(BJ)": 11.21, "CCSD(T)": 11.32}, {"member": "e⁻ + AlMe(OSiH3) → AlMe⁺ + SiH3O + 2 e⁻ (X = OSiH3, siloxo)", "ωB97M-V": 11.83, "PBE0-D3(BJ)": 11.87, "r²SCAN-D4": 11.95, "B2GP-PLYP-D3(BJ)": 12.05, "CCSD(T)": 12.14}, {"member": "e⁻ + AlMe(OSiMe3) → AlMe⁺ + OSiMe3 + 2 e⁻ (X = OSiMe3, trimethylsiloxo)", "ωB97M-V": 11.8, "PBE0-D3(BJ)": 11.84, "r²SCAN-D4": 11.91, "B2GP-PLYP-D3(BJ)": 12.02, "CCSD(T)": 12.12}, {"member": "e⁻ + AlMe(SH) → AlMe⁺ + SH + 2 e⁻ (X = SH, sulfanyl)", "ωB97M-V": 10.17, "PBE0-D3(BJ)": 10.35, "r²SCAN-D4": 10.41, "B2GP-PLYP-D3(BJ)": 10.25, "CCSD(T)": 10.36}, {"member": "e⁻ + AlMe(SMe) → AlMe⁺ + SMe + 2 e⁻ (X = SMe, methanethiolato)", "ωB97M-V": 9.91, "PBE0-D3(BJ)": 10.09, "r²SCAN-D4": 10.13, "B2GP-PLYP-D3(BJ)": 10.02, "CCSD(T)": 10.14}, {"member": "e⁻ + AlMe(O2CH) → AlMe⁺ + O2CH + 2 e⁻ (X = O2CH, formato)", "ωB97M-V": 11.83, "PBE0-D3(BJ)": 11.82, "r²SCAN-D4": 11.8, "B2GP-PLYP-D3(BJ)": 12.03, "CCSD(T)": 12.15}, {"member": "e⁻ + AlMe(OAc) → AlMe⁺ + OAc + 2 e⁻ (X = OAc, acetato)", "ωB97M-V": 11.83, "PBE0-D3(BJ)": 11.79, "r²SCAN-D4": 11.75, "B2GP-PLYP-D3(BJ)": 11.87, "CCSD(T)": 12.08}, {"member": "e⁻ + AlMe(acac) → AlMe⁺ + acac + 2 e⁻ (X = acac, acetylacetonato)", "ωB97M-V": 11.59, "PBE0-D3(BJ)": 11.75, "r²SCAN-D4": 11.87, "B2GP-PLYP-D3(BJ)": 11.85, "CCSD(T)": 11.86}, {"member": "e⁻ + AlMe(hfac) → AlMe⁺ + hfac + 2 e⁻ (X = hfac, hexafluoroacetylacetonato)", "ωB97M-V": 12.95, "PBE0-D3(BJ)": 12.95, "r²SCAN-D4": 13.05, "B2GP-PLYP-D3(BJ)": 13.08}, {"member": "e⁻ + AlMe(Me-amd) → AlMe⁺ + Me-amd + 2 e⁻ (X = Me-amd, N,N'-dimethylacetamidinato)", "ωB97M-V": 10.93, "PBE0-D3(BJ)": 11.07, "r²SCAN-D4": 11.09, "B2GP-PLYP-D3(BJ)": 11.18, "CCSD(T)": 11.23}, {"member": "e⁻ + AlMe(dmae) → AlMe⁺ + dmae + 2 e⁻ (X = dmae, 2-dimethylaminoethoxo)", "note": "ωB97M-V is 0.40 eV from CCSD(T) for this value, so the main value is unsure.", "ωB97M-V": 11.61, "PBE0-D3(BJ)": 11.6, "r²SCAN-D4": 11.57, "B2GP-PLYP-D3(BJ)": 11.87, "CCSD(T)": 12.01}], "agreement": {"margin": 0.05, "all methods": {"on_each_member's_sign": {"agree": 42, "disagree": 0}, "on_each_pair's_order": {"agree": 791, "disagree": 15, "too_close_to_tell": 55}}, "PBE0-D3(BJ) against ωB97M-V": {"on_each_member's_sign": {"agree": 42, "disagree": 0}, "on_each_pair's_order": {"agree": 800, "disagree": 1, "too_close_to_tell": 60}, "mean_difference": 0.099, "mean_absolute_difference_as_percent_of_the_mean_size": 1.0, "mean_absolute_difference_in_changes_between_members_as_percent_of_their_mean_size": 6.7}, "r²SCAN-D4 against ωB97M-V": {"on_each_member's_sign": {"agree": 42, "disagree": 0}, "on_each_pair's_order": {"agree": 796, "disagree": 8, "too_close_to_tell": 57}, "mean_difference": 0.11, "mean_absolute_difference_as_percent_of_the_mean_size": 1.1, "mean_absolute_difference_in_changes_between_members_as_percent_of_their_mean_size": 9.2}, "B2GP-PLYP-D3(BJ) against ωB97M-V": {"on_each_member's_sign": {"agree": 42, "disagree": 0}, "on_each_pair's_order": {"agree": 806, "disagree": 0, "too_close_to_tell": 55}, "mean_difference": 0.126, "mean_absolute_difference_as_percent_of_the_mean_size": 1.2, "mean_absolute_difference_in_changes_between_members_as_percent_of_their_mean_size": 7.4}, "CCSD(T) against ωB97M-V": {"on_each_member's_sign": {"agree": 40, "disagree": 0}, "on_each_pair's_order": {"agree": 734, "disagree": 0, "too_close_to_tell": 46}, "mean_difference": 0.245, "mean_absolute_difference_as_percent_of_the_mean_size": 2.4, "mean_absolute_difference_in_changes_between_members_as_percent_of_their_mean_size": 6.2}}}]}